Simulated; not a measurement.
{"formula": "BaSr2MgSi2O8", "space_group": "P-3m1", "property": "point defect", "of": {"defect": "Sr vacancy"}, "method": {"name": "HSE06 supercell at one k-point, with the atoms held where r²SCAN left them after a search in PBEsol, and corrected for its size", "program": "VASP 6.6.1, with our DFT code for the band gap and the permittivities, and pydefect 0.10.1 for the correction", "known_error": "This sort of defect wasn't checked systematically, but donors' levels deeper than 0.1 eV were 0.3 eV from measured ones on average, and anion vacancies' 0.5 eV; it binds localised holes less deeply than our study in r²SCAN, by up to 2 eV in the widest gaps."}, "notes": ["Charges from +2 to −2 were calculated, in a supercell of 84 atoms whose images lie 9.5 Å apart. There, at one mean-value k-point, away from Γ, VASP relaxed 35 defect structures with PBEsol, and then, with r²SCAN, the best at each charge that the defect held. A relaxation stops, often at its first step in the second functional, once it is predicted to gain under 4 meV more in the first or 8 meV in the second, and that gain is counted. One that runs out of steps may have up to 50 meV left. The size correction (after Kumagai and Oba) uses a static permittivity of 9.8 to 18.4 by axis.", "At a charge of 0 or above, the vacancy's holes can bond the anions around it in many ways. So further starting structures brought those anions together, or moved one towards the empty site. The most promising new structures, if any, were also relaxed in r²SCAN, and count where it finds them clearly lower. A still lower one isn't ruled out.", "The remaining notes are on the crystal's structure and ground state.", "The gap in r²SCAN is typically 20 to 30% too narrow, by our tests."], "caution": "Some of these results are doubtful; see the notes after them.", "values": {"host_band_gap_eV": 6.66, "stable_charges": [0, -1, -2], "further_charges_may_be_stable": true, "transition_levels": [{"charges": "0/-1", "above_valence_band_eV": null, "below_conduction_band_eV": null}, {"charges": "-1/-2", "above_valence_band_eV": 0.96, "below_conduction_band_eV": 5.7}]}, "structure": {"cell": {"a": 5.495, "c": 7.02}, "sites": [["Ba", "1a", 0, 0, 0], ["Sr", "2d", "1/3", "2/3", 0.3381], ["Mg", "1b", 0, 0, 0.5], ["Si", "2d", "1/3", "2/3", 0.7706], ["O", "2d", "1/3", "2/3", 0.9988], ["O", "6i", 0.1751, 0.8249, 0.6771]], "relaxed_in": "r²SCAN", "starting_structure": "a calculated one from the Materials Project"}, "ground_state": {"method": "r²SCAN", "program": "our DFT code", "energy_above_hull_meV_per_atom": 0, "magnetic_order": "none"}, "notes_on_the_results": {"notes": ["VASP then ran HSE06 on two of the defect's structures and on the perfect cell, with the atoms held. Those are the states that were stable in r²SCAN or might become so, and the hybrid hasn't tested any other charge. The valence-band top is the perfect cell's highest level, moved by r²SCAN's step from its k-point to the true top, and the gap of 6.7 eV is HSE06's by our DFT code.", "As the Fermi level rises through the gap, the defect's charge goes from 0 to −1, then −2. (0/−1) isn't settled: at a charge of 0, a further hole may well be held like the one before it, but this method can't show by how much. (−1/−2) lies 0.96 eV above the valence-band top and 5.70 eV below the conduction-band bottom. It isn't known whether the defect can turn positive.", "Counting from the valence-band top, the study from r²SCAN's energies, in the same gap, has (0/−1) not settled; (−1/−2) at 1.67 eV. That study's energy at a charge of −1 isn't plain r²SCAN's, whose self-interaction tends to spread a carrier. The trapped hole's energy is taken from its orbital, as calculated in the same structure without that carrier.", "At a charge of −2, its 10 nearest O (at first 2.38 to 2.82 Å away) move about 0.1 Å outwards. At a charge of −1, with one unpaired electron and 88% of the atoms' spin on two O, its 10 nearest O (at first 2.38 to 2.82 Å away) move about 0.1 Å outwards.", "With self-interaction taken out, the study in r²SCAN traps a hole 1.67 eV from the valence-band top, at a charge of −1. Methods can differ by half an eV or more on such a carrier, even on one structure.", "HSE06 often makes so wide a gap too narrow, by a few tenths of an eV or, in the widest, by over 2 eV, so levels may lie further from one edge or both than is given, and one just inside the true gap may be missed."]}, "run_times": {"this_property": ["Our DFT code, r²SCAN single point (14 atoms, 72 k-points): 6 s on 4 vCPUs (AMD EPYC).", "Our DFT code, HSE06 single point (14 atoms, 36 k-points): 16 s on 16 vCPUs (AMD EPYC).", "Our DFT code, r²SCAN single point with band energies (14 atoms, 108 k-points, bands at 4 k-points): 10 s on 4 vCPUs (AMD EPYC).", "Our DFT code, r²SCAN DFPT Γ-point phonons, permittivity and Born charges with their ground state (14 atoms, 72 k-points, further k-points of its own for the field's response): 21 s on 16 vCPUs (AMD EPYC).", "pydefect, finite-size charge corrections, 36 runs: 2 to 7 s each on 4 vCPUs, summing to 1.8 min.", "Its runs, timed or not, include those on the perfect crystal, and the semilocal search for the defect's structures."]}}